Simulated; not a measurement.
{"formula": "BaFe12O19", "space_group": "P6_3/mmc", "property": "effective masses", "method": {"name": "r²SCAN+U without spin–orbit coupling or phonons, as the bare bands' conductivity masses, averaged over each edge's carriers at 300 K", "program": "The DFT code and BoltzTraP2 26.3.1"}, "notes": ["A carrier's mass is the harmonic mean over directions.", "The distance to the next band is the least at one k-point, among the states within 0.1 eV of the edge.", "A density-of-states mass is that of one band with both spins which would hold as many carriers.", "The moments are held in their order, which a real crystal may have lost at 300 K. Another order, even of nearly the same energy, can halve or double a heavy mass.", "Values are capped at 50 mₑ. A heavier mass is only rough, and the interpolation's noise can make it far too light.", "These masses can depend strongly on the U, and with the same U two codes differed by a quarter in one of our tests. Real carriers in such a crystal may hop as small polarons, which are left out.", "The remaining notes are on the crystal's structure and ground state.", "In our tests on oxides, the gap in r²SCAN with a U missed measured ones by 0.5 eV on average, and was about as often too wide as too narrow.", "r²SCAN+U can choose the wrong magnetic order, or give one to a crystal that really has none."], "caution": "Some of these results are doubtful; see the notes after them.", "structure": {"cell": {"a": 5.912, "c": 23.184}, "sites": [["Ba", "2c", "1/3", "2/3", 0.25], ["Fe", "2a", 0, 0, 0], ["Fe", "2b", 0, 0, 0.25], ["Fe", "4f", "1/3", "2/3", 0.5273], ["Fe", "4f", "1/3", "2/3", 0.6904], ["Fe", "12k", 0.1686, 0.3372, 0.1083], ["O", "4e", 0, 0, 0.1514], ["O", "4f", "1/3", "2/3", 0.0548], ["O", "6h", 0.818, 0.636, 0.25], ["O", "12k", 0.1566, 0.3132, 0.5521], ["O", "12k", 0.4977, -0.0046, 0.1494]], "relaxed_in": "r²SCAN+U (U = 2.5 eV on Fe)", "starting_structure": "a measured one from the Crystallography Open Database"}, "values": {"electron_mass_mₑ": 3.9, "electron_masses_by_direction_mₑ": {"in the ab plane": 4.2, "along c": 3.3}, "electron_density_of_states_mass_mₑ": 2.4, "effective_density_of_conduction_states_at_300_K_per_cm3": 9.6e+19, "conduction_bottom_at": "Γ", "distance_to_the_next_conduction_band_of_its_spin_eV": 0.0, "distance_to_the_conduction_bottom_of_the_other_spin_eV": 0.33, "hole_mass_mₑ": 3.0, "hole_masses_by_direction_mₑ": {"in the ab plane": 2.0, "along c": "over 50"}, "hole_density_of_states_mass_mₑ": 3.8, "effective_density_of_valence_states_at_300_K_per_cm3": 1.9e+20, "valence_top_at": "Γ", "distance_to_the_next_valence_band_of_its_spin_eV": 0.0, "distance_to_the_valence_top_of_the_other_spin_eV": 0.36}, "ground_state": {"method": "r²SCAN+U", "program": "dft", "energy_above_hull_meV_per_atom": 0, "magnetic_order": "ferrimagnetic"}, "notes_on_the_results": {"notes": ["Holes, whose edge lies at Γ: 2.02 mₑ in the ab plane and 92 along c, with a harmonic mean of 2.99. Their density-of-states mass, that of one band with both spins which would hold as many carriers as all their valleys do, is 3.82 mₑ. Two bands of one spin meet at the edge, to within 5 meV. The other spin's edge lies about 0.36 eV lower.", "A check of the slopes at some points suggests that the interpolation makes the electrons about 7% too light."], "on_the_method": {"known_error": "We have no test on magnets or on bands as narrow as its electrons', whose masses depend strongly on the functional and the U, and whose real carriers often hop as small polarons."}}, "run_times": {"this_property": ["r²SCAN+U single point with band energies, 9 runs (64 atoms, 98 k-points, spin-polarised): from 66 s (bands at 16 k-points) to 3.9 min (bands at 108 k-points) on 16 vCPUs (AMD EPYC), summing to 27 min.", "BoltzTraP2, band interpolation and Boltzmann transport (64 atoms, 46 bands, 81 irreducible k-points): 6 s on 4 vCPUs (AMD EPYC).", "Together these used 7.2 vCPU-hours."]}}